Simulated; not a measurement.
{"formula": "Ba2Rh2Ge", "space_group": "C2/c", "property": "Bader charges", "method": {"name": "r²SCAN, with Bader's analysis of the density", "program": "our DFT code", "known_error": "In our tests on over 100 crystals, our DFT code's and VASP's mean charges of an element differed by 0.01 e in the median, and by about 0.3 e at most, in perchlorates, where our DFT code's match a calculation with all the electrons."}, "notes": ["A Bader charge is not an oxidation state: in a salt it's usually smaller, and in an alloy it also counts how the atoms share the space.", "Our own script averages the atoms' charges, and gives any maximum of the density on a bond between two like atoms of a non-metal or metalloid to those atoms.", "Electrons between the atoms, as in an electride, count as an atom's unless the density has a maximum there."], "values": {"mean_charges_e": {"Ba": 1.12, "Rh": -0.99, "Ge": -0.26}, "mean_basin_volumes_Å3": {"Ba": 26.6, "Rh": 24.9, "Ge": 22.5}}, "structure": {"cell": {"a": 10.53, "b": 6.186, "c": 7.899, "beta": 102.65}, "sites": [["Ba", "8f", 0.1503, 0.1257, 0.1499], ["Rh", "8f", 0.1177, 0.378, 0.5076], ["Ge", "4e", 0, 0.5885, 0.25]], "relaxed_in": "r²SCAN", "starting_structure": "a calculated one from the Alexandria database"}, "ground_state": {"method": "r²SCAN", "program": "our DFT code", "energy_above_hull_meV_per_atom": 53, "magnetic_order": "none"}, "run_times": {"this_property": ["Our DFT code, r²SCAN single point with Bader charges (10 atoms, 384 k-points): 16 s on 16 vCPUs (Intel Xeon)."]}}